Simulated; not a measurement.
{"formula": "CaGa2SnO6", "space_group": "R-3", "property": "band gap under pressure", "method": {"name": "r²SCAN, from cells of slightly less and more volume with the shape and atoms relaxed, at 0 K", "program": "dft", "known_error": "In our tests of r²SCAN on nine mostly stiff crystals without moments, the gap's dE/d ln V was on average 1.0 eV from the measured one and its dE/dP 7 meV per GPa, though a soft crystal's error per GPa can be many times that."}, "notes": ["The slopes leave out spin–orbit coupling, which can change them.", "The remaining notes are on the crystal's structure and ground state.", "The gap in r²SCAN is typically 20 to 30% too narrow, by our tests."], "values": {"gap_slope_with_pressure_meV_per_GPa": 48.4, "gap_slope_with_log_volume_eV": -5.38, "least_direct_gap_slope_with_log_volume_eV": -5.54, "hydrostatic_bulk_modulus_GPa": 111}, "structure": {"cell": {"a": 5.201, "c": 16.561}, "sites": [["Ca", "3a", 0, 0, 0], ["Ga", "6c", 0, 0, 0.1823], ["Sn", "3b", 0, 0, 0.5], ["O", "18f", 0.0028, 0.3192, 0.8967]], "relaxed_in": "r²SCAN", "starting_structure": "a calculated one from the Open Quantum Materials Database"}, "ground_state": {"method": "r²SCAN", "program": "dft", "energy_above_hull_meV_per_atom": 53, "band_gap_eV": 3.95, "band_gap_with_spin_orbit_eV": 3.95, "magnetic_order": "none"}, "notes_on_the_results": {"notes": ["With 2% less and more volume (steps of 0.02 in ln V), and the shape and atoms relaxed, the pressure changes by +2.33 and −2.12 GPa, which is a bulk modulus of 111 GPa. Each 1% of volume changes a by 0.20% and c by 0.60%.", "The r²SCAN gap changes by +108 meV when squeezed and by −107 meV when stretched, so dE/d ln V is −5.38 eV and dE/dP is 48.4 meV per GPa.", "The least direct gap changes by +111 meV when squeezed and by −110 meV when stretched, so its dE/d ln V is −5.54 eV and its dE/dP is 49.8 meV per GPa."]}, "run_times": {"this_property": ["r²SCAN relaxation in a fixed cell, 5 runs (10 atoms, 320 k-points): from 6 s (1 step) to 13 s (4 steps) on 16 vCPUs (AMD EPYC), summing to 46 s.", "r²SCAN single point with band energies, 3 runs (10 atoms, 81 k-points, bands at 52 k-points): 9 to 11 s each on 4 vCPUs (AMD EPYC), summing to 29 s.", "Together these used 14 vCPU-minutes."]}}